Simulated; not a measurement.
{"formula": "CsSCN", "space_group": "Pnma", "property": "sound speeds, the Debye temperature, and rough estimates of the thermal conductivity", "method": {"name": "Christoffel's equation for sound, starting from the crystal as relaxed in LAK", "program": "VASP 6.6.1", "in_general": "The elastic constants, from strained cells in the ground state's own method, give the speeds and the Debye temperature. Cahill's model gives the conductivity of a glass, and Slack's formula a rough one for the crystal, with no scattering calculated and the anharmonicity guessed from Poisson's ratio. In our test on 51 measured crystals, with r²SCAN's elastic constants, Slack's was typically off by a factor of 2.6, either way. The ground state's own program gives the stresses. Our own scripts fit the elastic constants to them, and apply the published formulas."}, "values": {"longitudinal_sound_speed_of_a_polycrystal_in_km/s": null, "shear_sound_speed_of_a_polycrystal_in_km/s": null, "Debye_mean_of_the_sound_speeds_in_km/s": null, "highest_sound_speed_in_any_direction_in_km/s": null, "lowest_sound_speed_in_any_direction_in_km/s": null, "acoustic_impedance_of_a_polycrystal_in_MRayl": null, "Debye_temperature_from_the_elastic_constants_in_K": null, "least_lattice_thermal_conductivity_at_300_K_by_Cahill's_model_in_W/(m_K)": null, "lattice_thermal_conductivity_at_300_K_by_Slack's_formula_in_W/(m_K)": null}, "structure": {"cell": {"a": 8.001, "b": 6.255, "c": 8.357}, "sites": [["Cs", "4c", 0.1744, 0.25, 0.1084], ["C", "4c", 0.1713, 0.25, 0.5596], ["N", "4c", 0.2853, 0.25, 0.4699], ["S", "4c", 0.0176, 0.25, 0.6879]], "relaxed_in": "LAK", "starting_structure": "a calculated one from the Materials Project"}, "notes_on_the_results": {"notes": ["Sound, from the elastic constants by VASP's LAK: not settled. Two cells with opposite strains lie on average 0.13 meV per atom lower than they would if their stress were linear in the strain, so the stresses give no reliable elastic constants. That happens where the atoms are about to shift off their places, and any strain of that kind tips them."]}, "run_times": {"this_calculation": ["The learned potential PET-OMat, finite-difference Hessian to precondition DFT's relaxation, 7 runs (16 atoms): 10 to 15 s each on 4 vCPUs (Intel Xeon), summing to 80 s.", "VASP, LAK relaxation in a fixed cell for the elastic constants, 7 runs (16 atoms, 48 k-points): from 8.0 min (6 steps) to 20 min (13 steps) on 16 vCPUs, summing to 1.9 h.", "Together these used 30 vCPU-hours."]}}